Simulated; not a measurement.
{"formula": "MgIn2(BO3)2", "space_group": "P-1", "property": "orbital make-up of the electronic states", "method": {"name": "r²SCAN, with Löwdin's projections of the states", "program": "our DFT code", "known_error": "In our tests on 61 crystals, our DFT code and VASP agreed within 0.05 eV on a centre and 1 point on a share nine times in ten, but another choice of orbitals often changes a share by 10 to 60% of itself, and typically moves a centre by 0.1 eV, or by 0.3 for an early metal's d and 0.7 for a metal's p."}, "notes": ["Our DFT code projects the states on free atoms' orbitals, made orthogonal by Löwdin's method, and our own script averages over energy, so counts and shares are approximate.", "A shell's centre is the mean energy of the middle 80% of its filled states, over all its element's atoms, and its marks are the means around their 10% and 90% points. Its count includes its share of the bonds, so a formally empty shell has one too.", "What a shell has below the lowest energy that is counted, as in the 2s bands of N, O and F, is left out, so its count can be short.", "Energies are from the valence-band top, and states are counted down to −12 eV, or −17 for In 5s. A shell may have gaps between its marks, so its centre is a mean and needn't be a level. Weight in a distant band can pull a mark far out, and the centre too.", "The shares of the highest filled and the lowest empty state are means over any states that are degenerate with them. Those within 0.3 eV can differ, since a flatter band nearby can outweigh that state.", "The rest of the states lies in shells that aren't named, such as most elements' outer s, or in no orbital, as between the atoms. Most metals' empty p shells aren't projected on, so their neighbours' counts and shares take in part of that weight.", "These states are calculated without spin–orbit coupling, which would split In 5p.", "The remaining notes are on the crystal's structure and ground state.", "The gap in r²SCAN is typically 20 to 30% too narrow, by our tests."], "values": {"filled_shells": {"In 5s": {"electrons_per_atom": 0.9, "centre_eV": -4.41, "lower_mark_eV": -7.4, "upper_mark_eV": -0.4}, "In 5p": {"electrons_per_atom": 1.0, "centre_eV": -3.49, "lower_mark_eV": -6.7, "upper_mark_eV": -0.4}, "B 2p": {"electrons_per_atom": 1.0, "centre_eV": -5.52, "lower_mark_eV": -6.7, "upper_mark_eV": -3.6}, "O 2p": {"electrons_per_atom": 5.0, "centre_eV": -3.95, "lower_mark_eV": -6.9, "upper_mark_eV": -1.7}}, "shares_within_0.3_eV_of_the_valence_band_top_percent": {"O 2p": 53, "In 5s": 23, "In 5p": 20, "B 2p": 1, "the rest": 4}, "shares_within_0.3_eV_of_the_conduction_band_bottom_percent": {"In 5s": 37, "In 5p": 29, "O 2p": 17, "B 2p": 3, "the rest": 14}, "shares_of_the_highest_filled_state_percent": {"O 2p": 51, "In 5s": 25, "In 5p": 19, "B 2p": 1, "the rest": 3}, "shares_of_the_lowest_empty_state_percent": {"In 5s": 34, "In 5p": 33, "O 2p": 15, "B 2p": 3, "the rest": 15}}, "structure": {"cell": {"a": 5.047, "b": 5.239, "c": 6.018, "alpha": 65.94, "beta": 75.77, "gamma": 65.25}, "sites": [["Mg", "1a", 0, 0, 0], ["In", "2i", 0.2614, 0.6489, 0.6077], ["B", "2i", 0.2914, 0.2612, 0.216], ["O", "2i", 0.0895, 0.5386, 0.2183], ["O", "2i", 0.1544, 0.0554, 0.2628], ["O", "2i", 0.4127, 0.8261, 0.807]], "relaxed_in": "r²SCAN", "starting_structure": "a calculated one from the Alexandria database"}, "ground_state": {"method": "r²SCAN", "program": "our DFT code", "energy_above_hull_meV_per_atom": 104, "magnetic_order": "none"}, "run_times": {"this_property": ["Our DFT code, r²SCAN single point with density of states (11 atoms, 180 k-points, 1,560-point k-mesh for the density of states): 25 s on 16 vCPUs (AMD EPYC)."]}}